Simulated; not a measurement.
{"formula": "Ba3SeS2", "space_group": "P-3m1", "property": "large polarons", "method": {"name": "r²SCAN+rVV10, by Fröhlich's model and Feynman's solution of it, from the band masses, the Born charges and the vibrations at Γ, with the response to a field in r²SCAN", "program": "dft", "known_error": "In our tests on six simple semiconductors and halides, the electrons' coupling lay within 20% of the value that follows from measurements in five (listed by Devreese, arXiv:cond-mat/0004497) and was half of it in CuCl (whose measured phonon we took from memory), and holes, edges of d or f bands and compounds of Pb, Bi or Po weren't tested."}, "notes": ["Spin–orbit coupling is left out. Where an edge is made of the levels of Se, other than s levels, it can change that carrier's mass severalfold, and the other values change with the mass.", "Masses are in electron masses, at the polar phonons' energy from each band edge, and α is the Fröhlich coupling. The model leaves out short-range forces, which can trap a carrier whatever its α.", "The remaining notes are on the crystal's structure and ground state.", "The gap in r²SCAN+rVV10 is typically 20 to 30% too narrow, by our tests."], "values": {"electron_frohlich_coupling": 2.09, "electron_polaron_binding_meV": 61, "electron_polaron_mass_m_e": 0.68, "hole_frohlich_coupling": 2.9, "hole_polaron_binding_meV": 85, "hole_polaron_mass_m_e": 1.8, "mean_longitudinal_polar_phonon_meV": 28}, "structure": {"cell": {"a": 4.569, "c": 11.198}, "sites": [["Ba", "1a", 0, 0, 0], ["Ba", "2d", "1/3", "2/3", 0.3261], ["Se", "1b", 0, 0, 0.5], ["S", "2d", "1/3", "2/3", 0.8369]], "relaxed_in": "r²SCAN+rVV10", "starting_structure": "a calculated one from the Open Quantum Materials Database"}, "ground_state": {"method": "r²SCAN+rVV10", "program": "dft", "energy_above_hull_meV_per_atom": 4, "magnetic_order": "none"}, "notes_on_the_results": {"notes": ["ε∞ is 4.55 and ε₀ is 12.4, and 1/ε∞ − 1/ε₀, as a mean over directions, is 0.139. The longitudinal polar modes that screen most lie between 23 and 30 meV.", "Electrons, at M: the conductivity mass is 0.43, and α uses ⟨√m⟩² = 0.47. Summed over the polar modes, α is 2.09, and with a mean phonon of 28 meV the length √(ħ/2mω) is 16.9 Å. The polaron is bound by 61.1 meV, and its mass is 0.68. With the band's anisotropy, the coupling is taken to add to the polaron's mass as α = 2.33 would in a round band. By direction and band, the masses run from about 0.32 to 1.2 or more, so one mass stands for them only roughly.", "Holes, at Γ: the conductivity mass is 0.93, and α uses ⟨√m⟩² = 0.90, over 2 bands. Summed over the polar modes, α is 2.90, and with a mean phonon of 28 meV the length √(ħ/2mω) is 12.2 Å. The polaron is bound by 85.5 meV, and its mass is 1.8. The bands' mixing, which is left out, would make the polaron heavier. By direction and band, the masses run from about 0.33 to 2.2 or more, so one mass stands for them only roughly."]}, "run_times": {"this_property": ["r²SCAN+rVV10 finite-difference Γ-point phonons with their ground state (6 atoms, 72 k-points): 25 s on 16 vCPUs (Intel Xeon).", "r²SCAN DFPT permittivity and Born charges with their ground state (6 atoms, 72 k-points, further k-points of its own for the field's response): 28 s on 4 vCPUs (AMD EPYC).", "r²SCAN+rVV10 single point with band energies, 2 runs (6 atoms, 50 k-points): 9 s (bands at 98 k-points) and 18 s (bands at 56 k-points) on 4 vCPUs (Intel Xeon).", "Together these used 10 vCPU-minutes."]}}